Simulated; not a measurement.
{"step": "As–H → bare As + H in a nearby bond, in a cell of charge +1", "site": "a dangling bond on As, backed by one Al, one Ga and one In", "place": "1.0 Å into the In₀.₅Ga₀.₅As from interface 2, the lower As-terminated (001) face of In₀.₅Ga₀.₅As under Al₂O₃", "stack": "Al₂O₃ on As-terminated In₀.₅Ga₀.₅As(001)", "series": ["H that leaves one passivated site, to end in a nearby bond (at H107, a dangling bond on As, backed by one Al, one Ga and one In) in a stack of Al₂O₃ on As-terminated In₀.₅Ga₀.₅As(001), by the charge", "the step X–H → bare X + H in a nearby bond, in a cell of charge +1 (X is the site's own atom), at the dangling bonds in a stack of Al₂O₃ on As-terminated In₀.₅Ga₀.₅As(001)"], "model": "The clean cell has 247 atoms and is 11.8 × 11.7 Å in the plane. It repeats 20 Å of In₀.₅Ga₀.₅As and 12 Å of amorphous Al₂O₃, with no vacuum. The cell is a periodic stack of 20 Å of In₀.₅Ga₀.₅As(001), at its own r²SCAN lattice in the plane, and 12 Å of amorphous Al₂O₃, of about 3.2 g/cm³. The alloy is ordered, with In and Ga in alternate planes that are normal to the interface. The channel's two faces have 13 As–Al and 4 As–H bonds, and 4 As–As between their own atoms. The film has just enough oxygen to close every shell. The learned potentials NEP89 and PET-MAD melted the film and cooled it over about 110 ps, with restraints that kept the faces' chosen bonds, the layers and a small dipole, and kept it from crystallising. It was chosen from several such quenches for a clean gap and a weak field in the channel, in r²SCAN. r²SCAN made and undid 12 defects in it, to let it settle, and relaxed its atoms and its period. A real interface has many local structures, and this is only one model. Its faces' As was allowed to bond to the film's metal but not to O, which sets a large dipole. Seven As atoms there are threefold. In HSE06 the film's bands, and probably its defects' levels with them, lie 1.7 eV lower against the channel than on a cation-terminated (001) face, and the barrier for electrons is 1.1 eV in place of 2.8. Measured barriers are nearer the latter.", "method": "Plane-wave PAW DFT in our DFT code, with waves that fade out about a cutoff of 510 eV and end at 561, the one k-point (¼, ¼, ¼) and 0.01 eV of Gaussian smearing. A model of springs sketched routes for this step, with its possible partners and the sides from which they meet. A learned potential followed those, and proposed 4 routes. The meta-GGA r²SCAN took a single point at each one's top, and relaxed the ends of each, with all atoms free in a fixed lattice. It ran a climbing-image nudged elastic band of five inner images on 2 of them, and the one with about the lowest top is given, with a preference for the named bonds and for low ends. The screened hybrid HSE06 then relaxed that route's ends and band again. The values in the double range-separated hybrid HISS are single points on HSE06's structures. A charge's periodic images are removed by this study's own solution of Komsa and Pasquarello's model for layered dielectrics. A band edge is the bulk's in the same functional, lined up by the potential in its layer. Every functional's start, top and end were solved with a search for lower electronic states. This is one step at one site of one model, and another mechanism can be lower. The energies have no vibrations, tunnelling or temperature.", "known_errors": "Against 10 measured activation energies of H₂'s reaction with dangling bonds and of the H's loss, with zero-point terms, HSE06 was 0.35 eV off on average (16% of their size). That missed our marks, but beat predicting no change between like cases. The others' mean misses were: HISS 0.36 eV (17%), r²SCAN 0.39 eV (18%). At the Si and Ge of a channel, its barriers counted from H₂ in the gas were on average 0.33 eV too low (21%), and its energies to free an H atom 0.48 eV too high (18%). Some of the measured barriers count from H₂ dissolved in the oxide, which could move that first error by 0.1 eV (6%) either way. Those are all in Si, SiGe, SiC or SiO₂, and no other material's, passivant's or step's energy was checked. This stack's HSE06 barrier for holes from In₀.₅Ga₀.₅As into amorphous Al₂O₃, as a mean over its interfaces, is 1.17 eV (44%) over one laboratory's measurement. This stack's HSE06 barrier for electrons from the valence edge of In₀.₅Ga₀.₅As into amorphous Al₂O₃, as a mean over its interfaces, is 1.76 eV (52%) under the median of 2 laboratories' measurements. In 162 cases drawn at random, a wider search from another seed found a top over 0.1 eV lower in r²SCAN for 11, by up to 1.05 eV (65% of its barrier). In 124 cases, VASP's r²SCAN barrier on the same structures differed by 0.01 eV on average (0.9%).", "notes": ["In HSE06 and r²SCAN H248 ends on As3 alone, and not midway in a bond.", "In HSE06 and r²SCAN the program warned that an end may lie above its minimum, which would make the barrier from it too low.", "In HSE06 the path passes a well of at least 1.30 eV, which may come from a detour of the band, and only one of its tops was climbed.", "In HSE06 the path dips at least 0.09 eV under its start on that side of the top, so the barrier from that dip is higher.", "In r²SCAN the path passes a well of at least 1.03 eV, which may come from a detour of the band, and only one of its tops was climbed.", "In r²SCAN the path dips at least 0.08 eV under its start on that side of the top, so the barrier from that dip is higher.", "In r²SCAN another route's end, with the products placed otherwise, lies 0.30 eV under this one's, so the barrier from there is that much higher.", "The two paths differ in whether O206–Al234 changes, so some of the functionals' spread may come from that.", "In HSE06, HISS and r²SCAN the start has spin or a change of bonds elsewhere in the stack. Its energy then depends on this thin cell, so no barrier or reaction energy uses it."], "conventions": "The reaction energy is the end's less the start's. Each is this route's own local minimum, with the reactants or the products side by side, and their lowest form can lie well under it. Atoms keep their numbers in the clean stack, but for added ones and the site's own H, which follow those, and z runs across the layers. Each near atom is given in one periodic image, so a bond may cross the cell's edge. An IAO charge is an atom's charge in our DFT code's intrinsic atomic orbitals. This thin cell's gap is wider than the bulk's, so it can hold a carrier on atoms that it would leave in a thick layer.", "bonds_in_HSE06": {"broken": ["As2–H248", "As3–Ga12"], "formed": ["As3–H248", "Al118–O183", "O206–Al234"]}, "reverse_barrier_eV": {"HSE06": 0.68, "HISS": 0.78, "r²SCAN": 0.61}, "eV over the neutral passivated site alone and a hole at the valence edge of In₀.₅Ga₀.₅As": {"top": {"HSE06": 1.44, "HISS": 1.49, "r²SCAN": 1.56}, "end": {"HSE06": 0.76, "HISS": 0.71, "r²SCAN": 0.95}}, "paths": {"HSE06": {"distance_along_it_angstrom": [0.0, 1.68, 3.29, 4.74, 6.17, 7.91, 9.42], "uncorrected_energy_eV": [0.0, 0.77, 1.21, -0.09, -0.03, 1.31, 0.63], "lengths_angstrom": {"As2–H248": [1.52, 1.56, 1.51, 1.51, 1.52, 1.79, 2.84], "As3–Ga12": [2.52, 2.49, 2.5, 2.53, 2.56, 3.04, 3.64], "As3–H248": [4.63, 3.6, 3.15, 3.84, 3.6, 1.88, 1.53], "Ga12–H248": [3.02, 2.05, 2.0, 2.97, 2.91, 2.34, 2.19], "Al118–O183": [2.56, 2.58, 2.57, 2.57, 2.43, 2.23, 2.03], "O206–Al234": [2.52, 2.51, 2.46, 2.49, 2.36, 2.33, 2.21]}}, "r²SCAN": {"distance_along_it_angstrom": [0.0, 1.65, 3.44, 4.74, 6.12, 7.86, 9.39], "uncorrected_energy_eV": [0.0, 0.75, 0.95, -0.08, 0.03, 1.29, 0.67], "lengths_angstrom": {"As2–H248": [1.52, 1.55, 1.51, 1.52, 1.52, 1.8, 2.86], "As3–Ga12": [2.52, 2.49, 2.51, 2.52, 2.57, 3.02, 3.59], "As3–H248": [4.61, 3.61, 3.14, 3.86, 3.6, 1.86, 1.53], "Ga12–H248": [3.02, 2.08, 2.07, 2.99, 2.91, 2.35, 2.12], "Al118–O183": [2.57, 2.59, 2.6, 2.58, 2.4, 2.24, 2.04]}}}, "hydrogen's_vibrations_in_r²SCAN": {"moving_atoms_with_all_others_held": ["H248"], "harmonic_modes_per_cm": {"start": [526, 656, 2119], "top": ["784i", 762, 900], "end": [513, 531, 1954]}, "zero_point_energy_to_add_eV": {"barrier": {"H": -0.102, "D": -0.072}, "reverse_barrier": {"H": -0.083, "D": -0.059}, "reaction_energy": {"H": -0.019, "D": -0.013}}}, "rates": {"about": "Estimates as (kT/h) exp(−barrier/kT), with any zero-point term above, and with no entropy or tunnelling. They are for atoms that already lie as at that end, so the supply of a reactant isn't in them. A barrier under 0.15 eV has none, nor has a path with no top between its ends, or an end that is held or that lies over a dip. The isotope ratio is from the harmonic partition functions of the modes above. An error of 0.1 eV is a factor of 18 at 125 °C, and of 6 at 400 °C.", "reverse at 125 °C": {"log10_per_second": {"HSE06": 5.4, "HISS": 4.1, "r²SCAN": 6.2}, "spread_in_decades": 2.1, "rate_over_that_with_D_for_every_moving_H": 2.3}, "reverse at 400 °C": {"log10_per_second": {"HSE06": 8.7, "HISS": 7.9, "r²SCAN": 9.2}, "spread_in_decades": 1.3, "rate_over_that_with_D_for_every_moving_H": 1.8}}, "electrons_in_HSE06": {"gap of In₀.₅Ga₀.₅As, eV": 0.52, "start": {"iao_charges": {"H248": 0.01, "As2": -0.11, "As3": -0.13, "Ga12": 0.08}, "hirshfeld_spins": {"As4": 0.66}}, "top": {"iao_charges": {"H248": 0.05, "As2": -0.25, "As3": -0.14, "Ga12": 0.2}, "hirshfeld_spins": {"As1": 0.7}, "localised orbitals over the valence edge of In₀.₅Ga₀.₅As": [{"eV": 0.39, "spin": "down", "filling": 0.0, "largest_shares": {"As1": 0.54}}]}, "end": {"iao_charges": {"H248": -0.02, "As2": -0.24, "As3": 0.04, "Ga12": 0.2}, "hirshfeld_spins": {"As1": 0.47, "As2": 0.18}, "localised orbitals over the valence edge of In₀.₅Ga₀.₅As": [{"eV": -0.32, "spin": "up", "filling": 1.0, "largest_shares": {"As1": 0.26, "As2": 0.18, "Al188": 0.04}}, {"eV": 0.7, "spin": "down", "filling": 0.0, "largest_shares": {"As1": 0.31, "As2": 0.12}}]}}, "ends_in_HSE06": {"start": [{"atom": "H248", "bonds_angstrom": {"As2": 1.521}}, {"atom": "As2", "bonds_angstrom": {"H248": 1.521, "Ga12": 2.478, "Al188": 2.564, "In13": 2.778}, "bond_angles_degrees": [87.4, 87.4, 95.1, 104.6, 123.4, 131.9]}, {"atom": "As3", "bonds_angstrom": {"Al118": 2.451, "As6": 2.492, "Ga12": 2.525, "In11": 2.662}, "bond_angles_degrees": [79.8, 101.5, 108.1, 111.4, 125.2, 126.6]}, {"atom": "Ga12", "bonds_angstrom": {"As17": 2.432, "As2": 2.478, "As20": 2.518, "As3": 2.525}, "bond_angles_degrees": [99.6, 101.2, 103.8, 112.8, 116.9, 123.2]}], "end": [{"atom": "H248", "bonds_angstrom": {"As3": 1.526}}, {"atom": "As2", "bonds_angstrom": {"Ga12": 2.471, "Al188": 2.684, "In13": 2.761}, "bond_angles_degrees": [84.9, 116.6, 123.2]}, {"atom": "As3", "bonds_angstrom": {"H248": 1.526, "As6": 2.48, "Al118": 2.487, "In11": 2.721}, "bond_angles_degrees": [92.3, 102.4, 104.5, 105.0, 114.0, 134.5]}, {"atom": "Ga12", "bonds_angstrom": {"As20": 2.437, "As17": 2.439, "As2": 2.471}, "bond_angles_degrees": [106.9, 118.0, 132.6]}]}, "near_atoms_in_HSE06_angstrom": {"start": {"H248": [3.3, 0.87, 0.22], "As2": [2.22, -0.18, 0.03], "As3": [-1.27, 1.62, 0.29], "Ga12": [0.66, 0.8, 1.69], "O231": [0.28, 0.85, -2.72], "Al118": [-1.49, 1.31, -2.13], "As17": [-0.52, -0.75, 3.15], "As6": [-3.12, -0.05, 0.23], "In9": [-1.98, -2.1, 1.41], "Al188": [2.21, 0.44, -2.45], "O121": [-1.9, -0.33, -2.76], "O177": [0.44, -2.31, -2.81], "As1": [-1.0, -4.14, 0.08], "In11": [-2.1, 3.72, 1.71], "In13": [3.82, -1.91, 1.51], "O163": [2.43, 2.09, -3.14], "O175": [4.01, -0.34, -2.2], "As20": [2.2, 2.34, 2.95], "O156": [-2.94, 2.33, -2.59], "Al115": [4.26, -2.08, -1.74], "O127": [3.03, -3.09, -2.52], "O183": [-1.11, 2.25, -4.47], "Ga26": [0.93, -2.09, 4.56], "Ga16": [-4.74, 1.05, 1.73], "O206": [-0.41, -0.73, -5.19], "In15": [4.05, 3.74, 1.55], "In31": [3.81, 0.89, 4.5], "Al142": [5.35, 0.4, -3.08], "As21": [5.47, -0.45, 2.95], "Al234": [-0.59, 1.62, -6.07], "As7": [-5.62, 2.84, 0.12], "O176": [5.18, 2.13, -2.98]}, "top, those over 0.1 Å from the start": {"H248": [0.0, 0.0, 0.0], "As2": [1.73, -0.47, -0.09], "As3": [-1.32, 1.33, 0.11], "Ga12": [1.07, 0.8, 1.91], "O231": [0.31, 0.92, -2.78], "Al118": [-1.49, 1.43, -2.36], "As6": [-3.25, -0.23, 0.13], "In9": [-2.06, -2.06, 1.56], "O121": [-1.89, -0.26, -2.84], "As1": [-0.43, -3.71, 0.23], "In11": [-1.96, 3.51, 1.66], "In13": [3.67, -1.91, 1.39], "O175": [3.99, -0.27, -2.13], "As20": [2.45, 2.39, 3.11], "O156": [-3.0, 2.41, -2.64], "Ga16": [-4.78, 0.96, 1.66], "O206": [-0.38, -0.62, -5.25], "In15": [3.98, 3.83, 1.35], "In31": [3.89, 0.79, 4.58], "As21": [5.42, -0.54, 2.88]}, "end, those over 0.1 Å from the start": {"H248": [-0.34, 0.95, 0.47], "As2": [1.76, -0.87, -0.1], "As3": [-1.62, 1.62, -0.03], "Ga12": [1.26, 0.5, 1.89], "Al118": [-1.5, 1.45, -2.51], "As6": [-3.28, -0.21, 0.12], "In9": [-2.0, -2.03, 1.51], "O121": [-1.91, -0.26, -2.88], "O177": [0.38, -2.29, -2.91], "As1": [-0.16, -3.42, 0.21], "O175": [3.97, -0.26, -2.13], "As20": [2.46, 2.3, 3.01], "O156": [-3.05, 2.4, -2.69], "Al115": [4.14, -2.02, -1.66], "O183": [-1.17, 2.2, -4.36], "Ga26": [0.99, -2.19, 4.55], "O206": [-0.39, -0.58, -5.27], "In15": [3.99, 3.84, 1.34], "In31": [3.93, 0.8, 4.58], "Al234": [-0.59, 1.5, -6.0]}}, "other_routes_in_r²SCAN": ["Its top lies 0.04 eV over the given one's."], "run_times": ["r²SCAN relaxation in our DFT code (247 atoms): 162 s on 16 vCPUs (AMD EPYC).", "r²SCAN single point with a search for lower states in our DFT code (247 atoms): 108 s on 32 vCPUs (AMD EPYC).", "sketches of the reaction's routes from a model of springs: 2 s on 2 vCPUs (AMD EPYC).", "searches for saddles and their ends with a learned potential, and not DFT (247 atoms): 29 s on one shared H100.", "r²SCAN single point in our DFT code, 4 runs (247 atoms): 239 to 423 s each on 16 vCPUs (AMD EPYC 9755, Intel Xeon).", "r²SCAN relaxation of a reaction's end in our DFT code, 7 runs (247 atoms): 391 to 1,289 s each on 16 vCPUs (AMD EPYC, Intel Xeon, Intel Xeon 6975P-C).", "r²SCAN relaxation of a reaction's end in our DFT code, 3 runs (247 atoms): 16 to 31 s each on one H100.", "r²SCAN elastic band in our DFT code, 2 runs (247 atoms): 81 to 171 s each on one H100.", "r²SCAN single point with a search for lower states in our DFT code, 3 runs (247 atoms): 18 s each on one H100.", "HSE06 relaxation in our DFT code (247 atoms): 280 s on 32 vCPUs (AMD EPYC).", "HSE06 single point with a search for lower states in our DFT code (247 atoms): 54 s on one H200.", "HSE06 relaxation of a reaction's end in our DFT code, 2 runs (247 atoms): 31 to 39 s each on one H100.", "HSE06 elastic band in our DFT code (247 atoms): 419 s on one H100.", "HSE06 single point with a search for lower states in our DFT code, 3 runs (247 atoms): 57 to 61 s each on one H100.", "HISS single point with a search for lower states in our DFT code, 3 runs (247 atoms): 68 to 109 s each on one H100.", "HISS single point with a search for lower states in our DFT code (247 atoms): 81 s on one H200.", "r²SCAN displacements of hydrogen in our DFT code, 2 runs (247 atoms): 612 to 787 s each on 16 vCPUs (AMD EPYC, Intel Xeon).", "r²SCAN displacements of hydrogen in our DFT code, which needed a larger machine: 245 s on 16 vCPUs (AMD EPYC 9R45).", "r²SCAN displacements of hydrogen in our DFT code (247 atoms): 1,376 s on 32 vCPUs (Intel Xeon)."]}